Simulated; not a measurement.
{"material": "amorphous SiO₂", "defect": "Ba in place of Si", "method": "These results are calculated by density functional theory, in the hybrid HSE06 unless a key names another functional. The film is modelled by 6 periodic cells, with no surface, which were chosen from 12 for a low energy, a wide gap and few dangling bonds. First the learned potential PET-MAD-S 1.6 quenched them from the melt at about 80 K/ps, with springs to keep hot anions from pairing. r²SCAN then aged each by keeping whichever of over 100 local disturbances lowered it, and r²SCAN+rVV10 relaxed it to zero stress. Plain r²SCAN then relaxed its atoms once more. Each site is a random Si atom of a cell. The film only relaxes about the defect, and isn't melted or annealed with it, so an impurity that was there during growth may be bonded otherwise. Our plane-wave PAW DFT code relaxed each charge at fixed volume and spin, first in r²SCAN (500 eV) from distorted starts and from the neighbouring charges' structures, and then in HSE06 (450 eV) from the best of those, at the k-point (¼, ¼, ¼), with Γ too for the band edges. Spin–orbit coupling and zero-point motion are left out. Charged cells have Kumagai and Oba's correction, and vertical levels that of Gake et al., both in our own code, with the film's dielectric constants from perturbation theory in r²SCAN, at Γ in one to three of its cells. A carrier that is trapped away from the defect gets a point charge of its own, even in a neutral cell. Where such a neutral has one pair and no spin, the defect's point charge is shifted by the dipole of the ions' moves. With a distant carrier the correction is rough, and can be off by more than the error stated below.", "known_error": "In our tests, mostly on vacancies, H and main-group guests in oxides and nitrides, a site's thermodynamic level in HSE06 moved by 0.05 eV in VASP at the same structures (root mean square), by 0.2 in a cell four times as large, and by 0.2 with 60% more starts, which moved a mean of six sites by 0.1. Most hardly moved, and a few by 1 eV or more. Those starts moved HSE06's vertical levels by 0.4 eV, and formation energies in both HSE06 and r²SCAN by 0.2, apart from two sites in Si₃N₄. Where we compared them, HSE06's gaps of such cells lay from about 1.5 eV under measured ones (SiO₂ and AlN) to about 1 over (Nb₂O₅), so whether a level near an edge is in a real film's gap isn't settled.", "check_against_measurements": "In HSE06, eleven vertical levels in amorphous oxides were 0.9 eV from measured absorption, photoemission and detrapping energies (root mean square), which misses our bar of 0.6, though an absorption also has the attraction that these leave out. The error in a change was 1.2 eV, against 2.1 for predicting none. HSE06's thermodynamic levels in two silicate glasses failed against redox potentials in melts: under 80% of pairs were in order, and changes were worse than predicting none. A melt compensates each charge and these cells don't, and the errors follow the defect's charge, by about 1 eV for each unit.", "warnings": ["Some of these results are doubtful; see the notes after them."], "definitions": "A level is the Fermi level at which two relaxed charges are equal in energy, whatever barrier lies between them. A vertical level keeps the atoms of its first charge, and has no attraction between electron and hole. Each method's edges are its own highest filled and lowest empty levels of the same cell with nothing added. They can be tail states, and they and the film's own traps can lie on the miscoordinated atoms that a fast quench leaves. U is the level at which a charge gains an electron less that at which it loses one. It is given only at sites where every carrier is on or beside the defect, and the spin on the Ba changes in both steps with no bond between anions made or broken, so its mean needn't be the difference of the mean levels. A carrier counts as spread if under about half of it lies in a sphere of 15 atoms' volume. So small a cell can't hold a shallow, hydrogen-like state. A state with no unpaired electron is spin-restricted. Each method has its own state of each charge, which is the lowest that it found before any correction, except that one with a spread carrier has to be 0.7 eV lower to count, and one with a carrier trapped elsewhere 0.5 eV. Charges that weren't tried can be lower, as the film itself can trap further carriers. A bond is any contact within 0.45 Å of the covalent radii's sum that no third atom bridges at over 80°. But two cations, or two anions, that have two N or O neighbours in common count as bonded only if they share a filled orbital near the gap. Formation energies have the Fermi level at the method's own valence edge, and exchange atoms with bcc Ba and Si. They leave out what the glass itself gained, where undoing the defect shows a gain. If the Ba held all the change, its formal valence would be the charge plus 4.", "charges_tried": ["0", "−1", "−2"], "sites": 6, "levels": [{"charges": "0/−1", "above_valence_edge_in_hse06_ev": {"mean": 3.92, "standard_deviation": 0.45, "sites": 6}, "below_conduction_edge_in_hse06_ev": {"mean": 3.57, "standard_deviation": 0.46, "sites": 6}, "above_valence_edge_by_site_in_hse06_ev": [3.54, 4.31, 4.6, 3.45, 3.88, 3.74], "above_valence_edge_where_all_carriers_are_on_or_beside_the_defect_in_hse06_ev": {"mean": 3.65, "standard_deviation": 0.19, "sites": 4}, "above_valence_edge_in_r2scan_ev": {"mean": 2.85, "standard_deviation": 0.57, "sites": 6}, "notes_on_hse06": ["At 4 of the 6 sites the spin changes on the atoms beside the Ba, and hardly on the Ba itself.", "At 1 of the 6 sites a carrier lies mainly on the film's atoms beyond the defect's first neighbours at charge −1, in a trap that the film has anyway or that the defect made.", "At 1 of the 6 sites a carrier lies mainly on the film's atoms beyond the defect's first neighbours at charge 0 and −1, in a trap that the film has anyway or that the defect made."]}, {"charges": "−1/−2", "above_valence_edge_in_hse06_ev": {"mean": 4.21, "standard_deviation": 0.42, "sites": 6}, "below_conduction_edge_in_hse06_ev": {"mean": 3.29, "standard_deviation": 0.41, "sites": 6}, "above_valence_edge_by_site_in_hse06_ev": [4.29, 4.75, 3.83, 3.61, 4.31, 4.46], "above_valence_edge_where_all_carriers_are_on_or_beside_the_defect_in_hse06_ev": {"mean": 4.17, "standard_deviation": 0.38, "sites": 4}, "above_valence_edge_in_r2scan_ev": {"mean": 3.37, "standard_deviation": 0.32, "sites": 6}, "notes_on_hse06": ["At 4 of the 6 sites the spin changes on the atoms beside the Ba, and hardly on the Ba itself.", "At 2 of the 6 sites a carrier lies mainly on the film's atoms beyond the defect's first neighbours at charge −1, in a trap that the film has anyway or that the defect made."]}, {"charges": "0/−2", "above_valence_edge_in_hse06_ev": {"mean": 4.06, "standard_deviation": 0.33, "sites": 6}, "below_conduction_edge_in_hse06_ev": {"mean": 3.43, "standard_deviation": 0.33, "sites": 6}, "above_valence_edge_by_site_in_hse06_ev": [3.92, 4.53, 4.21, 3.53, 4.09, 4.1], "above_valence_edge_where_all_carriers_are_on_or_beside_the_defect_in_hse06_ev": {"mean": 4.03, "standard_deviation": 0.36, "sites": 5}, "above_valence_edge_in_r2scan_ev": {"mean": 3.11, "standard_deviation": 0.34, "sites": 6}, "notes_on_hse06": ["At 1 of the 6 sites a carrier lies mainly on the film's atoms beyond the defect's first neighbours at charge 0, in a trap that the film has anyway or that the defect made."]}], "vertical_levels": [{"from_charge": "−1", "to_charge": "0", "above_valence_edge_in_hse06_ev": {"mean": 1.43, "standard_deviation": 0.24, "sites": 4}, "below_conduction_edge_in_hse06_ev": {"mean": 6.06, "standard_deviation": 0.22, "sites": 4}, "above_valence_edge_by_site_in_hse06_ev": [1.49, null, null, 1.61, 1.08, 1.53], "notes_on_hse06": ["At 2 of the 6 sites there is no value, as a carrier lay away from the defect, the orbital nearest the gap wasn't the defect's, the changed state wasn't found on it, or a calculation failed. Any mean leaves such sites out."]}, {"from_charge": "−1", "to_charge": "−2", "above_valence_edge_in_hse06_ev": {"mean": 6.23, "standard_deviation": 0.56, "sites": 4}, "below_conduction_edge_in_hse06_ev": {"mean": 1.26, "standard_deviation": 0.55, "sites": 4}, "above_valence_edge_by_site_in_hse06_ev": [6.41, null, null, 5.41, 6.47, 6.64], "notes_on_hse06": ["At 2 of the 6 sites there is no value, as a carrier lay away from the defect, the orbital nearest the gap wasn't the defect's, the changed state wasn't found on it, or a calculation failed. Any mean leaves such sites out."]}, {"from_charge": "−2", "to_charge": "−1", "above_valence_edge_in_hse06_ev": {"mean": 2.73, "standard_deviation": 0.06, "sites": 5}, "below_conduction_edge_in_hse06_ev": {"mean": 4.77, "standard_deviation": 0.05, "sites": 5}, "above_valence_edge_by_site_in_hse06_ev": [2.82, 2.71, null, 2.67, 2.75, 2.68], "notes_on_hse06": ["At 1 of the 6 sites there is no value, as a carrier lay away from the defect, the orbital nearest the gap wasn't the defect's, the changed state wasn't found on it, or a calculation failed. Any mean leaves such sites out."]}], "states_in_hse06": [{"charge": "0", "sites_by_where_its_carriers_lie": {"on or beside the defect": 5, "some trapped elsewhere in the film": 1}, "sites_where_it_is_the_lowest_of_the_charges_tried_somewhere_in_the_gap": 6, "sites_by_unpaired_electrons": {"0": 6}, "sites_with_a_new_bond_between_anions": {"O–O": 6}, "the_guests_spin_and_bonds_are_of": "the 5 of these sites with no carrier elsewhere", "bonds_of_the_added_Ba": {"O": {"mean_number": 5.2, "mean_length_angstrom": 2.72}}, "formation_energy_in_r2scan_ev": null}, {"charge": "−1", "sites_by_where_its_carriers_lie": {"on or beside the defect": 4, "some trapped elsewhere in the film": 2}, "sites_where_it_is_the_lowest_of_the_charges_tried_somewhere_in_the_gap": 5, "sites_by_unpaired_electrons": {"1": 6}, "sites_by_element_with_most_spin": {"O": 6}, "the_guests_spin_and_bonds_are_of": "the 4 of these sites with no carrier elsewhere", "spin_on_the_added_Ba_where_the_state_has_unpaired_electrons": {"mean": -0.01, "standard_deviation": 0.0, "sites": 4}, "bonds_of_the_added_Ba": {"O": {"mean_number": 6.8, "mean_length_angstrom": 2.75}}, "formation_energy_in_r2scan_ev": null}, {"charge": "−2", "sites_where_it_is_the_lowest_of_the_charges_tried_somewhere_in_the_gap": 6, "sites_by_unpaired_electrons": {"0": 6}, "bonds_of_the_added_Ba": {"O": {"mean_number": 6.3, "mean_length_angstrom": 2.7}}, "formation_energy_in_r2scan_ev": null}], "film": {"cells": 6, "atoms_in_a_cell": {"O": 72, "Si": 36}, "atoms_of_all_its_cells_by_number_of_bonds_in_r2scan": {"O": {"2": 432}, "Si": {"4": 216}}, "density_in_r2scan_rvv10_g_per_cm3": 2.26, "static_dielectric_constant_in_r2scan": 3.8, "electronic_dielectric_constant_in_r2scan": 2.14, "gap_in_hse06_ev": 7.49, "gap_in_r2scan_ev": 6.37, "cells_found_to_trap_one_hole_stably_with_nothing_added_in_hse06": "2 of 6", "cells_found_to_trap_one_electron_stably_with_nothing_added_in_hse06": "1 of 6"}, "notes_on_the_results": {"warnings": ["HSE06 often shares a hole between two O in silica, as at five of our six sites of Al there, where spin resonance finds it on one."]}, "run_times": ["a batch of r²SCAN relaxations in our DFT code, 85 runs (108 atoms): 15 to 965 s each on 16 vCPUs (AMD EPYC, Intel Xeon).", "a batch of r²SCAN single points in our DFT code, 6 runs (108 atoms): 9 to 12 s each on 16 vCPUs (AMD EPYC).", "a batch of HSE06 relaxations in our DFT code, 43 runs (108 atoms): 73 to 2,007 s each on 16 vCPUs (AMD EPYC, Intel Xeon).", "a batch of HSE06 single points in our DFT code, 11 runs (108 atoms): 28 to 810 s each on 16 vCPUs (AMD EPYC).", "a further r²SCAN relaxation in our DFT code, 3 runs: 110 to 179 s each on 8 vCPUs (Intel Xeon).", "a further HSE06 relaxation in our DFT code, 4 runs: 409 to 709 s each on 8 vCPUs (Intel Xeon).", "a further HSE06 relaxation in our DFT code: 156 s on 16 vCPUs (Intel Xeon)."]}